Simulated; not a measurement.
{"formula": "KCO2N5", "space_group": "P2_1/c", "property": "electric field gradients and quadrupole couplings", "method": {"name": "r²SCAN", "program": "dft", "known_error": "In our tests on 74 crystals, 83 quadrupole couplings of various elements lay typically 10% from the measured ones, and within 25% four times in five, though small ones can be far off."}, "notes": ["The gradients are for atoms at rest. Vzz is the tensor's principal value of largest size. A coupling is the size of eQVzz/h, for the isotope's tabulated quadrupole moment Q (Stone, IAEA, INDC(NDS)-0833, 2021). A site's number counts its element's sites in the structure's order.", "The remaining notes are on the crystal's structure and ground state.", "The gap in r²SCAN is typically 20 to 30% too narrow, by our tests."], "structure": {"cell": {"a": 4.799, "b": 13.284, "c": 7.979, "beta": 96.53}, "sites": [["K", "4e", 0.159, 0.1351, 0.258], ["C", "4e", 0.4502, 0.6208, 0.7862], ["O", "4e", 0.2216, 0.1338, 0.8972], ["O", "4e", 0.3549, 0.5155, 0.3287], ["N", "4e", 0.1412, 0.6355, 0.948], ["N", "4e", 0.237, 0.7272, 0.9149], ["N", "4e", 0.2749, 0.5668, 0.8679], ["N", "4e", 0.3633, 0.0771, 0.8201], ["N", "4e", 0.4332, 0.7194, 0.8122]], "relaxed_in": "r²SCAN", "starting_structure": "a measured one from the Crystallography Open Database"}, "values": {"sites": {"K": {"Vzz_1e21_V_per_m2": -2.02, "asymmetry": 0.8, "isotope": "39K", "quadrupole_coupling_size_MHz": 2.95, "highest_NQR_line_MHz": 1.63}, "C": {"Vzz_1e21_V_per_m2": 1.64, "asymmetry": 0.05}, "O1": {"Vzz_1e21_V_per_m2": -22.2, "asymmetry": 0.69, "isotope": "17O", "quadrupole_coupling_size_MHz": 13.7, "highest_NQR_line_MHz": 3.82}, "O2": {"Vzz_1e21_V_per_m2": -21.9, "asymmetry": 0.75, "isotope": "17O", "quadrupole_coupling_size_MHz": 13.5, "highest_NQR_line_MHz": 3.73}, "N1": {"Vzz_1e21_V_per_m2": -9.07, "asymmetry": 0.47, "Vzz_axis": "at 56° to its shortest bond (to N)", "isotope": "14N", "quadrupole_coupling_size_MHz": 4.48, "highest_NQR_line_MHz": 3.89}, "N2": {"Vzz_1e21_V_per_m2": -9.34, "asymmetry": 0.43, "Vzz_axis": "at 56° to its shortest bond (to N)", "isotope": "14N", "quadrupole_coupling_size_MHz": 4.62, "highest_NQR_line_MHz": 3.96}, "N3": {"Vzz_1e21_V_per_m2": -8.85, "asymmetry": 0.2, "Vzz_axis": "at 61° to its shortest bond (to N)", "isotope": "14N", "quadrupole_coupling_size_MHz": 4.38, "highest_NQR_line_MHz": 3.5}, "N4": {"Vzz_1e21_V_per_m2": -2.02, "asymmetry": 0.27, "Vzz_axis": "at 61° to its shortest bond (to O)", "isotope": "14N", "quadrupole_coupling_size_MHz": 1.0, "highest_NQR_line_MHz": 0.819}, "N5": {"Vzz_1e21_V_per_m2": -8.82, "asymmetry": 0.19, "Vzz_axis": "at 61° to its shortest bond (to N)", "isotope": "14N", "quadrupole_coupling_size_MHz": 4.36, "highest_NQR_line_MHz": 3.47}}}, "ground_state": {"method": "r²SCAN", "program": "dft", "energy_above_hull_meV_per_atom": 636, "magnetic_order": "none"}, "notes_on_the_results": {"notes": ["By Löwdin's projections, N1's p orbital along the axis of Vzz holds 1.49 electrons, and the two across it 1.07 each on average; N2's p orbital along the axis of Vzz holds 1.49 electrons, and the two across it 1.06 each on average; N3's p orbital along the axis of Vzz holds 1.55 electrons, and the two across it 1.11 each on average. These counts move charge from anions to cations, so they compare only between sites with like neighbours, and to about 0.03 electron. In our tests such counts followed large changes of a gradient, but not always those of about 10%."]}, "run_times": {"this_property": ["r²SCAN single point with electric field gradients (36 atoms, 80 k-points): 17 s on 16 vCPUs (AMD EPYC).", "r²SCAN single point (36 atoms, 80 k-points): 33 s on 16 vCPUs (AMD EPYC).", "Together these used 13 vCPU-minutes."]}}